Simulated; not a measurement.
{"formula": "Au7Zn2", "space_group": "P-3m1", "property": "optical response and colour of a metal", "method": {"name": "r²SCAN", "program": "dft", "known_error": "In our tests on 21 metals, its reflectance near 633 nm missed the measured one by 4 percentage points in the median, but by 19 to 28 in copper, TiN and AuAl₂, and in an earlier test by 38 in VN."}, "notes": ["The spectrum is that of independent particles, without local fields or spin–orbit coupling. The free electrons' damping isn't calculated, but taken as 0.1 eV. The transitions between bands are smeared by 0.1 eV, and their lifetimes, which would smooth peaks and dips, are left out.", "A reflectance is a flat surface's at normal incidence, and the colour is that of its mirror reflection in daylight. They and ε are means over polarisations. The film is free-standing and has that mean ε, and the sunlight is AM1.5G. The sphere is far smaller than the wavelength, and a value for a range is a mean over photon energy.", "r²SCAN puts the filled d bands of Au too high, so any transitions from them begin too low, in a true metal by some tenths of an eV.", "The lowest plasmon is taken as the first energy at which ε₁ rises through zero with an ε₂ under 2, or under 5 if that zero is sharp."], "values": {"unscreened_plasma_energy_of_free_electrons_eV": 8.18, "least_unscreened_plasma_energy_over_polarisations_eV": 7.37, "polarisation_of_plasmon_and_onset": "across c", "lowest_plasmon_eV": null, "interband_onset_eV": null, "reflectance_percent": {"450 nm": 50, "550 nm": 74, "633 nm": 88, "650 nm": 89}, "permittivity_at_633_nm": {"ε1": -15, "ε2": 4.4}, "interband_ε2": {"0.5 eV": 88, "0.75 eV": 26, "1 eV": 14, "1.25 eV": 8.0, "1.5 eV": 4.9, "2 eV": 3.5, "3 eV": 6.7, "5 eV": 4.5}, "plasmonic_quality_−ε1/ε2_at_633_nm": 3.4, "colour_CIELAB": {"L*": 89, "a*": 3, "b*": 21, "C*": 21}, "sunlight_absorbed_by_an_opaque_piece_percent": 18, "daylight_through_a_10_nm_film_percent": 50, "width_of_hyperbolic_range_eV": 0.0, "absorption_of_a_small_sphere_in_water_um2_per_um3": {"400 to 700 nm": 30, "700 to 1350 nm": 1.0}, "mean_interband_ε2_from_800_to_2500_nm": 21}, "structure": {"cell": {"a": 4.558, "c": 8.42}, "sites": [["Au", "1a", 0, 0, 0], ["Au", "2c", 0, 0, 0.3309], ["Au", "2d", "1/3", "2/3", 0.1868], ["Au", "2d", "1/3", "2/3", 0.5514], ["Zn", "2d", "1/3", "2/3", 0.8705]], "relaxed_in": "r²SCAN", "starting_structure": "a calculated one from the Alexandria database"}, "ground_state": {"method": "r²SCAN", "program": "dft", "energy_above_hull_meV_per_atom": 39, "magnetic_order": "none"}, "notes_on_the_results": {"notes": ["The free electrons' plasma energy is 8.18 eV (8.6 across c and 7.4 along c). The plasmon is given for light polarised across c, where the crystal conducts best. That polarisation's ε₁ first rises through zero at 5.24 eV, but with an ε₂ of 4.2 that is too damped to count as a plasmon. With such a loss a zero counts only if its width is under a fifth of its energy, and this one's width is 4.62 eV. That polarisation has no plasmon up to 23 eV.", "Up to 8 eV, the mean ε₂ of the transitions between bands has a local peak of 7.9 at 3.3 eV. For light polarised across c, the ε₂ of the transitions between bands is already over 1 at 0.3 eV, the lowest energy that is looked at, so no onset is given.", "At 633 nm, depending on the polarisation, it reflects 90% across c and 84% along c, a contrast of 6 points.", "The absorption of a small sphere of it in water has no strong, clear peak between 0.5 and 5 eV, but rises to 81 μm² per μm³ by 5 eV. The sphere's plasmon needs ε₁ near −3.5 and a small ε₂.", "From 5.24 eV to 5.40 eV, ε₁ is negative for one polarisation and positive for another. But to count as hyperbolic it has to be larger in size than ε₂ in both, and no such range is 0.05 eV wide. Within that stretch it comes nearest at 5.30 eV, where ε is 0.11 + 4.2i across c and −0.11 + 4.6i along c."]}, "run_times": {"this_property": ["r²SCAN single point with independent-particle optics (9 atoms, 450 k-points, 128 bands, k·p interpolation between the k-points): 99 s on 4 vCPUs (AMD EPYC)."]}}